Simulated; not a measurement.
{"formula": "Y2FeCo3Si4", "space_group": "P-4m2", "property": "Mössbauer parameters", "of": {"nucleus": "57Fe"}, "method": {"name": "r²SCAN", "program": "dft", "known_error": "In our tests its isomer shifts missed 37 measured ones by 0.07 mm/s on average, and its splittings were typically a quarter off, but far more in FeSi, FeP and FeSe and where d orbitals are nearly degenerate."}, "notes": ["The parameters are for atoms at rest. Velocities are for the γ ray of 14.41 keV. The splitting has the sign of eQVzz, for the excited level's tabulated quadrupole moment Q of +160 mb (Stone, IAEA, INDC(NDS)-0833, 2021).", "The isomer shift is against α-iron, at room temperature, from the density at the nucleus by a straight line that is fitted to the measured shifts of 37 sites.", "The remaining notes are on the crystal's structure and ground state.", "r²SCAN puts the magnetic metals Cr, Fe and Co too low in energy beside many of their compounds, so one that has been made can seem unstable, most of all where that element is among its competing phases."], "structure": {"cell": {"a": 3.881, "c": 9.635}, "sites": [["Y", "2g", 0, 0.5, 0.2472], ["Fe", "1a", 0, 0, 0], ["Co", "1b", 0.5, 0.5, 0], ["Co", "1c", 0.5, 0.5, 0.5], ["Co", "1d", 0, 0, 0.5], ["Si", "2g", 0, 0.5, 0.6205], ["Si", "2g", 0, 0.5, 0.8836]], "relaxed_in": "r²SCAN", "starting_structure": "a guess, made by putting other elements into another crystal's structure, and relaxing or resizing it with learned potentials"}, "values": {"sites": {"Fe": {"isomer_shift_mm_per_s": 0.07, "quadrupole_splitting_mm_per_s": -0.15, "Vzz_1e21_V_per_m2": -0.9, "asymmetry": 0, "Vzz_axis": "along c"}}}, "ground_state": {"method": "r²SCAN", "program": "dft", "energy_above_hull_meV_per_atom": 10, "magnetic_order": "none"}, "notes_on_the_results": {"notes": ["By Löwdin's projections, Fe's d orbitals hold 7.12 electrons, and dxy + dx²−y² − (dxz + dyz)/2 − dz² is −0.13, with z along the axis of Vzz. These counts move charge from anions to cations, so they compare only between sites with like neighbours, and to about 0.03 electron. A positive imbalance makes Vzz more positive, but uneven p orbitals, which aren't counted, often outweigh it."]}, "run_times": {"this_property": ["r²SCAN single point with electric field gradients (10 atoms, 2,700 k-points): 34 s on 16 vCPUs (AMD EPYC).", "r²SCAN single point with electric field gradients (10 atoms, 1,280 k-points): 64 s on 4 vCPUs (AMD EPYC).", "r²SCAN single point (10 atoms, 588 k-points): 41 s on 4 vCPUs (AMD EPYC).", "Together these used 16 vCPU-minutes."]}}